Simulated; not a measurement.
{"step": "Si–H–Si → Si–Si + H on a nearby anion, in a cell of charge +1", "site": "a vacancy of O", "place": "0.3 Å into the amorphous Si₄O₅N₂ from interface 1, Si(001) under Si₄O₅N₂", "stack": "Si₄O₅N₂ on Si(001)", "series": ["the reactions of one O vacancy (at O224, a vacancy of O) in a stack of Si₄O₅N₂ on Si(001), by the reagent", "the step Si–H–Si → Si–Si + H on a nearby anion, in a cell of charge +1, at the O vacancy of amorphous Si₄O₅N₂ in a stack of Si₄O₅N₂ on Si(001), by its depth at interface 1, Si(001) under Si₄O₅N₂"], "model": "The clean cell has 236 atoms and is 11.5 × 11.5 Å in the plane. It repeats 18 Å of Si and 11 Å of amorphous Si₄O₅N₂, with no vacuum. In the plane the Si has r²SCAN's lattice constant (a = 5.444 Å). The film is one small, fully bonded network of about 2.4 g/cm³, which stands in for the glass. The channel's atoms with one, two and three bonds to O or N number 4, 4 and 1 at interface 1, and 4, 5 and 3 at interface 2. The cell is one of 48 networks that were annealed by switching bonds under a model of springs, with six H atoms on chosen sorts of site. The learned potential PET-MAD relaxed the lowest, and r²SCAN chose among eight for a low energy, a clean gap, a small field in the channel and a usual density. The cell was aged until 47 anneals and pushes with PET-MAD proposed nothing that r²SCAN put 0.01 eV lower. r²SCAN then relaxed its atoms and its period. A real interface has many local structures, and this is only one.", "method": "Plane-wave PAW DFT in our DFT code, with waves that fade out about a cutoff of 510 eV and end at 561, the one k-point (¼, ¼, ¼) and 0.01 eV of Gaussian smearing. A model of springs sketched routes for this step, with its possible partners and the sides from which they meet. A learned potential followed those, and proposed 4 routes. The meta-GGA r²SCAN took a single point at each one's top, and relaxed the ends of each, with all atoms free in a fixed lattice. It ran a climbing-image nudged elastic band of five inner images on 2 of them, and the one with about the lowest top is given, with a preference for the named bonds and for low ends. The screened hybrid HSE06 then relaxed that route's ends and band again. The values in the double range-separated hybrid HISS are single points on HSE06's structures. A charge's periodic images are removed by this study's own solution of Komsa and Pasquarello's model for layered dielectrics. A band edge is the bulk's in the same functional, lined up by the potential in its layer. Every functional's start, top and end were solved with a search for lower electronic states. This is one step at one site of one model, and another mechanism can be lower. The energies have no vibrations, tunnelling or temperature.", "known_errors": "Against 10 measured activation energies of H₂'s reaction with dangling bonds and of the H's loss, with zero-point terms, HSE06 was 0.35 eV off on average (16% of their size). That missed our marks, but beat predicting no change between like cases. The others' mean misses were: HISS 0.36 eV (17%), r²SCAN 0.39 eV (18%). At the Si and Ge of a channel, its barriers counted from H₂ in the gas were on average 0.33 eV too low (21%), and its energies to free an H atom 0.48 eV too high (18%). Some of the measured barriers count from H₂ dissolved in the oxide, which could move that first error by 0.1 eV (6%) either way. Those are all in Si, SiGe, SiC or SiO₂, and no other material's, passivant's or step's energy was checked. In 162 cases drawn at random, a wider search from another seed found a top over 0.1 eV lower in r²SCAN for 11, by up to 1.05 eV (65% of its barrier). In 124 cases, VASP's r²SCAN barrier on the same structures differed by 0.01 eV on average (0.9%).", "notes": ["In HSE06 and r²SCAN the program warned that an end may lie above its minimum, which would make the barrier from it too low.", "In HSE06 the path from the end has to climb at least 0.88 eV out of a well past the top, which is more than its barrier. So no rate is given that way.", "In HSE06 the path passes a well of at least 0.88 eV, so it is more than one step, and only one of its tops was climbed.", "In HSE06 the path dips at least 0.06 eV under its start on that side of the top, so the barrier from that dip is higher.", "In r²SCAN the path from the end has to climb at least 0.95 eV out of a well past the top, which is more than its barrier. So no rate is given that way.", "In r²SCAN the path passes a well of at least 0.95 eV, so it is more than one step, and only one of its tops was climbed.", "In r²SCAN the path dips at least 0.28 eV under its start on that side of the top, so the barrier from that dip is higher.", "In r²SCAN another route's end, with the products placed otherwise, lies 1.02 eV under this one's, so the barrier from there is that much higher."], "conventions": "The reaction energy is the end's less the start's. Each is this route's own local minimum, with the reactants or the products side by side, and their lowest form can lie well under it. Atoms keep their numbers in the clean stack, but for added ones and the site's own H, which follow those, and z runs across the layers. Each near atom is given in one periodic image, so a bond may cross the cell's edge. An IAO charge is an atom's charge in our DFT code's intrinsic atomic orbitals. This thin cell's gap is wider than the bulk's, so it can hold a carrier on atoms that it would leave in a thick layer.", "bonds_in_HSE06": {"broken": ["Si110–H237", "Si169–H237"], "formed": ["Si110–Si169", "O231–H237"]}, "barrier_eV": {"HSE06": 1.7, "HISS": 1.91, "r²SCAN": 1.68}, "reverse_barrier_eV": {"HSE06": 0.52, "HISS": 0.63, "r²SCAN": 0.4}, "reaction_energy_eV": {"HSE06": 1.18, "HISS": 1.28, "r²SCAN": 1.28}, "agreement_of_the_functionals": {"spread_of_the_barrier": "0.23 eV, or 14% of HSE06's barrier", "all_give_the_reaction_energy_one_sign": true}, "paths": {"HSE06": {"distance_along_it_angstrom": [0.0, 1.16, 2.38, 3.17, 4.42, 5.16, 6.07], "uncorrected_energy_eV": [0.0, 0.82, 0.1, -0.06, 1.69, 1.21, 1.15], "lengths_angstrom": {"Si110–Si169": [3.31, 3.19, 2.44, 2.45, 2.51, 2.54, 2.53], "Si110–H237": [1.83, 1.55, 1.52, 1.54, 1.99, 2.63, 3.35], "Si169–H237": [1.59, 2.0, 2.72, 3.13, 3.08, 3.4, 4.04], "O231–H237": [3.27, 2.84, 2.82, 2.59, 1.32, 0.99, 0.98]}}, "r²SCAN": {"distance_along_it_angstrom": [0.0, 1.03, 2.03, 2.91, 3.77, 4.91, 6.45], "uncorrected_energy_eV": [0.0, 0.66, 0.61, -0.28, 0.04, 1.67, 1.25], "lengths_angstrom": {"Si110–Si169": [3.29, 3.22, 2.56, 2.42, 2.45, 2.51, 2.53], "Si110–H237": [1.82, 1.57, 1.51, 1.5, 1.56, 2.01, 3.37], "Si169–H237": [1.6, 1.91, 2.5, 2.96, 3.1, 3.07, 4.06], "O231–H237": [3.27, 2.85, 2.73, 2.97, 2.47, 1.31, 0.98]}}}, "hydrogen's_vibrations_in_r²SCAN": {"moving_atoms_with_all_others_held": ["H237"], "harmonic_modes_per_cm": {"start": [762, 847, 1601], "top": ["1269i", 809, 1112], "end": [506, 1030, 3317]}, "zero_point_energy_to_add_eV": {"barrier": {"H": -0.08, "D": -0.057}, "reverse_barrier": {"H": -0.182, "D": -0.129}, "reaction_energy": {"H": 0.102, "D": 0.072}}}, "rates": {"about": "Estimates as (kT/h) exp(−barrier/kT), with any zero-point term above, and with no entropy or tunnelling. They are for atoms that already lie as at that end, so the supply of a reactant isn't in them. A barrier under 0.15 eV has none, nor has a path with no top between its ends, or an end that is held or that lies over a dip. The isotope ratio is from the harmonic partition functions of the modes above. An error of 0.1 eV is a factor of 18 at 125 °C, and of 6 at 400 °C.", "forward at 125 °C": {"log10_per_second": {"HSE06": -7.6, "HISS": -10.2}, "spread_in_decades": 2.6, "rate_over_that_with_D_for_every_moving_H": 2.1}, "forward at 400 °C": {"log10_per_second": {"HSE06": 1.0, "HISS": -0.6}, "spread_in_decades": 1.6, "rate_over_that_with_D_for_every_moving_H": 1.7}}, "electrons_in_HSE06": {"gap of Si, eV": 1.13, "start": {"iao_charges": {"H237": -0.19, "Si169": 1.6, "Si110": 0.18, "O231": -0.92}, "localised orbitals over the valence edge of Si": [{"eV": 0.75, "spin": "both", "filling": 0.0, "largest_shares": {"Si110": 0.27, "H237": 0.13, "Si169": 0.06, "Si109": 0.05}}]}, "top": {"iao_charges": {"H237": 0.23, "Si169": 1.39, "Si110": -0.14, "O231": -0.8}, "localised orbitals over the valence edge of Si": [{"eV": 1.15, "spin": "both", "filling": 0.0, "largest_shares": {"Si109": 0.13, "H237": 0.09, "Si105": 0.07, "Si110": 0.06}}]}, "end": {"iao_charges": {"H237": 0.42, "Si169": 1.36, "Si110": -0.12, "O231": -0.74}}}, "ends_in_HSE06": {"start": [{"atom": "H237", "bonds_angstrom": {"Si169": 1.594, "Si110": 1.833}, "bond_angles_degrees": [149.8]}, {"atom": "Si169", "bonds_angstrom": {"H237": 1.594, "O223": 1.625, "O206": 1.646, "N129": 1.741}, "bond_angles_degrees": [97.6, 99.5, 103.0, 113.8, 119.3, 121.6]}, {"atom": "Si110", "bonds_angstrom": {"H237": 1.833, "Si101": 2.335, "Si102": 2.357, "Si109": 2.505}, "bond_angles_degrees": [95.2, 106.6, 108.6, 112.1, 113.3, 120.0]}, {"atom": "O231", "bonds_angstrom": {"Si178": 1.62, "Si176": 1.623}, "bond_angles_degrees": [131.1]}], "end": [{"atom": "H237", "bonds_angstrom": {"O231": 0.978}}, {"atom": "Si169", "bonds_angstrom": {"O223": 1.648, "O206": 1.716, "N129": 1.812, "Si110": 2.53}, "bond_angles_degrees": [97.7, 98.1, 100.2, 113.0, 116.4, 131.3]}, {"atom": "Si110", "bonds_angstrom": {"Si101": 2.374, "Si102": 2.404, "Si169": 2.53, "Si109": 2.583}, "bond_angles_degrees": [98.1, 100.6, 103.9, 109.3, 119.7, 122.2]}, {"atom": "O231", "bonds_angstrom": {"H237": 0.978, "Si178": 1.742, "Si176": 1.748}, "bond_angles_degrees": [112.0, 116.8, 129.6]}]}, "near_atoms_in_HSE06_angstrom": {"start": {"H237": [0.84, 2.08, -0.08], "O231": [-0.99, -0.35, 1.13], "Si110": [1.2, 1.01, -1.52], "Si109": [1.16, -1.49, -1.27], "Si176": [-0.13, -0.08, 2.49], "Si178": [-2.41, 0.24, 0.64], "O222": [1.43, -2.05, 0.24], "O206": [0.79, 1.32, 2.24], "N136": [-2.83, -0.31, -0.9], "N131": [-2.29, 1.88, 0.11], "Si169": [1.25, 2.64, 1.36], "O191": [0.77, -1.47, 2.65], "Si101": [-0.67, 1.67, -2.75], "Si100": [-0.84, -2.13, -2.49], "Si180": [1.37, -2.73, 1.72], "N135": [-1.35, 0.13, 3.7], "N128": [-3.62, 0.17, 1.81], "O223": [2.83, 2.91, 1.1], "Si102": [3.23, 1.77, -2.44], "O203": [-1.72, 3.27, 2.44], "N129": [0.62, 4.23, 1.69], "Si179": [-3.09, -0.11, 3.42], "O202": [-1.95, -3.27, 2.59], "Si95": [3.13, -0.06, -4.0], "Si171": [-0.65, 4.43, 2.86], "Si160": [3.87, 4.19, 1.18], "Si118": [1.29, -5.79, 1.02]}, "top, those over 0.1 Å from the start": {"H237": [0.0, 0.0, 0.0], "O231": [-0.85, -0.23, 0.99], "Si110": [1.02, 1.36, -1.04], "Si169": [1.25, 2.57, 1.14], "Si101": [-0.67, 1.71, -2.66], "Si102": [3.09, 1.73, -2.33], "N129": [0.62, 4.18, 1.59]}, "end, those over 0.1 Å from the start": {"H237": [-0.58, -1.05, 0.54], "O231": [-1.07, -0.49, 1.17], "Si110": [1.17, 1.27, -1.12], "Si109": [1.16, -1.31, -1.25], "Si178": [-2.55, 0.24, 0.62], "O222": [1.18, -1.98, 0.28], "O206": [0.75, 1.26, 2.15], "Si169": [1.24, 2.51, 1.08], "Si101": [-0.59, 1.69, -2.65], "N129": [0.61, 4.14, 1.56], "Si171": [-0.59, 4.36, 2.8]}}, "other_routes_in_r²SCAN": ["Its top lies 0.04 eV over the given one's."], "run_times": ["r²SCAN relaxation in our DFT code (236 atoms): 60 s on 16 vCPUs (AMD EPYC).", "r²SCAN single point with a search for lower states in our DFT code, 4 runs (236 atoms): 85 to 268 s each on 16 vCPUs (AMD EPYC, Intel Xeon).", "sketches of the reaction's routes from a model of springs: 6 s on 2 vCPUs (AMD EPYC).", "searches for saddles and their ends with a learned potential, and not DFT (236 atoms): 34 s on one shared H100.", "r²SCAN single point in our DFT code, 4 runs (236 atoms): 27 to 37 s each on 16 vCPUs (AMD EPYC, Intel Xeon).", "r²SCAN relaxation of a reaction's end in our DFT code, 10 runs (236 atoms): 54 to 162 s each on 16 vCPUs (AMD EPYC, Intel Xeon).", "r²SCAN elastic band in our DFT code, 2 runs (236 atoms): 495 to 551 s each on 16 vCPUs (AMD EPYC).", "HSE06 relaxation in our DFT code (236 atoms): 245 s on 16 vCPUs (AMD EPYC).", "HSE06 single point with a search for lower states in our DFT code, 4 runs (236 atoms): 27 to 30 s each on one H200.", "HSE06 relaxation of a reaction's end in our DFT code, 2 runs (236 atoms): 11 to 16 s each on one H200.", "HSE06 elastic band in our DFT code (236 atoms): 78 s on one H200.", "HISS single point with a search for lower states in our DFT code, 4 runs (236 atoms): 42 to 48 s each on one H200.", "r²SCAN displacements of hydrogen in our DFT code, 3 runs (236 atoms): 99 to 129 s each on 16 vCPUs (AMD EPYC)."]}